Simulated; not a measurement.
{"formula": "La2Au6Si3", "space_group": "P-62m", "property": "phonon-limited electrical resistivity", "method": {"name": "Harmonic phonons and their coupling to the electrons by linear response in PBEsol, with spin–orbit coupling, and then the Boltzmann equation, whose result our own script scales to the converged plasma energy", "program": "dft", "known_error": "In our tests on 16 heavy metals it gave 0.6 to 1.3 times the measured resistivities, and typically 0.85 times."}, "notes": ["The mesh of phonons stands for a supercell 13 Å wide. The electrons' smearing of 0.4 eV, with which the phonons were calculated, can hide a weak charge-density wave. For the sums over the Fermi surface, the phonons and their coupling were interpolated onto a much denser mesh.", "The resistivity that is given without an axis is the inverse of the conductivity's mean over directions, the mean free path is a mean too, and the plasma energy a root mean square.", "In our tests on 19 superconductors, which were without spin–orbit coupling, λ in PBEsol missed the value inferred from experiment by a factor of 1.4 on average.", "It's in PBEsol since we don't run r²SCAN's linear response with spin–orbit coupling."], "caution": "Some of these results are doubtful; see the notes after them.", "values": {"resistivity_300K_microohm_cm": 62, "resistivity_by_axis_300K_microohm_cm": {"a": 90, "c": 38}, "resistivity_rise_300K_percent_per_K": 0.36, "resistivity_77K_microohm_cm": 12, "resistivity_of_8nm_wire_along_best_of_three_axes_300K_microohm_cm": 50, "current_weighted_mean_free_path_300K_nm": 3.8, "drude_lifetime_300K_fs": 8.4, "electronic_thermal_conductivity_by_wiedemann_franz_300K_W_per_m_K": 12, "plasma_energy_eV": 3.1, "plasma_energy_by_axis_eV": {"a": 2.6, "c": 3.9}, "root_mean_square_fermi_speed_1e6_m_per_s": 0.41, "states_of_both_spins_at_fermi_level_per_eV_per_atom": 0.43, "electron_phonon_coupling_lambda": 0.5, "transport_electron_phonon_coupling": 0.49, "phonon_energy_below_which_half_of_the_transport_coupling_lies_meV": 8.6, "phonon_energy_below_which_half_of_the_resistivity_at_77K_lies_meV": 7.5}, "structure": {"cell": {"a": 7.692, "c": 4.415}, "sites": [["La", "2c", "1/3", "2/3", 0], ["Au", "3f", 0.2115, 0, 0], ["Au", "3g", 0.6685, 0, 0.5], ["Si", "3g", 0.3464, 0, 0.5]], "relaxed_in": "r²SCAN", "starting_structure": "a calculated one from the Alexandria database"}, "ground_state": {"method": "r²SCAN", "program": "dft", "energy_above_hull_meV_per_atom": 0, "magnetic_order": "none"}, "notes_on_the_results": {"notes": ["The values aren't for the structure given, but for the one to which it relaxes again in PBEsol without spin–orbit coupling, where its volume is 3.2% smaller.", "In μΩ cm, the resistivity is 1207 times the transport coupling, λ_tr, over the square of the plasma energy in eV, times 0.97 for how fully 300 K excites the phonons, and times 1.02 for the rest: the current favours the states that scatter least, and the bands change within kT of the Fermi level. The rise with temperature and the value at 77 K are by Ziman's formula, which at 77 K lay 10 to 80% above the full Boltzmann equation in our tests.", "The wire is a square one along c, the best of three directions at right angles, whose walls scatter every electron diffusely. Wires in other directions may differ: in our two tests on cubic metals, they gave up to 7% more in NiAl, and about twice as much in ReO₃.", "The mean free path isn't scaled to the converged plasma energy, and its convergence with the mesh for the Fermi surface wasn't checked. With an eighth of the points on the mesh for the Fermi surface, the resistivity comes out within 1%, and the wire's differs by under 1%. The full mesh's density of states is within 3% of the converged one. The phonons' own mesh wasn't refined. At q = (0, 0, 0.5) and q = (0.5, 0, 0.5) in the reciprocal axes of the cell that is given, where a distortion would double the primitive cell, the phonons are merely interpolated, so an instability there could be missed."]}, "run_times": {"this_property": ["PBEsol single point, 2 runs (11 atoms): 9 s (45 k-points) and 29 s (588 k-points) on 4 vCPUs (Intel Xeon).", "PBEsol relaxation (11 atoms, 225 k-points, 6 steps): 31 s on 4 vCPUs (Intel Xeon).", "PBEsol+SOC DFPT electron–phonon coupling with its ground state, Boltzmann resistivity and Eliashberg equations (11 atoms, 324 k-points, 12-point q-mesh, 6,144-point fine k- and q-mesh): 62 min on 60 vCPUs (Intel Xeon).", "Together these used 62 vCPU-hours."]}}